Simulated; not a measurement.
{"formula": "MgPd2Au6", "space_group": "P4_2/mnm", "property": "optical response and colour of a metal", "method": {"name": "r²SCAN", "program": "dft", "known_error": "In our tests on 21 metals, its reflectance near 633 nm missed the measured one by 4 percentage points in the median, but by 19 to 28 in copper, TiN and AuAl₂, and in an earlier test by 38 in VN."}, "notes": ["The spectrum is that of independent particles, without local fields or spin–orbit coupling. The free electrons' damping isn't calculated, but taken as 0.1 eV. The transitions between bands are smeared by 0.1 eV, and their lifetimes, which would smooth peaks and dips, are left out.", "A reflectance is a flat surface's at normal incidence, and the colour is that of its mirror reflection in daylight. They and ε are means over polarisations. The film is free-standing and has that mean ε, and the sunlight is AM1.5G. The sphere is far smaller than the wavelength, and a value for a range is a mean over photon energy.", "r²SCAN puts the filled d bands of Au too high, so any transitions from them begin too low, in a true metal by some tenths of an eV.", "The lowest plasmon is taken as the first energy at which ε₁ rises through zero with an ε₂ under 2, or under 5 if that zero is sharp."], "structure": {"cell": {"a": 8.63, "c": 4.04}, "sites": [["Mg", "2a", 0, 0, 0], ["Pd", "4f", 0.3381, 0.3381, 0], ["Au", "4g", 0.3349, 0.6651, 0], ["Au", "8i", -0.0003, 0.671, 0]], "relaxed_in": "r²SCAN", "starting_structure": "a guess, made by putting other elements into another crystal's structure, and relaxing or resizing it with learned potentials"}, "values": {"unscreened_plasma_energy_of_free_electrons_eV": 5.9, "least_unscreened_plasma_energy_over_polarisations_eV": 5.68, "polarisation_of_plasmon_and_onset": "none, as they are those of the mean ε", "lowest_plasmon_eV": null, "interband_onset_eV": null, "reflectance_percent": {"450 nm": 49, "550 nm": 57, "633 nm": 62, "650 nm": 63}, "permittivity_at_633_nm": {"ε1": -7.8, "ε2": 12}, "interband_ε2": {"0.5 eV": 141, "0.75 eV": 54, "1 eV": 22, "1.25 eV": 11, "1.5 eV": 9.5, "2 eV": 12, "3 eV": 9.4, "5 eV": 5.1}, "plasmonic_quality_−ε1/ε2_at_633_nm": 0.64, "colour_CIELAB": {"L*": 80, "a*": 2, "b*": 8, "C*": 8}, "sunlight_absorbed_by_an_opaque_piece_percent": 30, "daylight_through_a_10_nm_film_percent": 36, "width_of_hyperbolic_range_eV": 0.0, "absorption_of_a_small_sphere_in_water_um2_per_um3": {"400 to 700 nm": 24, "700 to 1350 nm": 4.4}, "mean_interband_ε2_from_800_to_2500_nm": 37}, "ground_state": {"method": "r²SCAN", "program": "dft", "energy_above_hull_meV_per_atom": 4, "magnetic_order": "none"}, "notes_on_the_results": {"notes": ["The free electrons' plasma energy is 5.90 eV (6.0 across c and 5.7 along c). The mean ε₁ first rises through zero at 6.54 eV, but with an ε₂ of 3.9 that is too damped to count as a plasmon. With such a loss a zero counts only if its width is under a fifth of its energy, and this one's width is more than that energy. The mean ε has no plasmon up to 24 eV.", "The mean ε₂ of the transitions between bands is already over 1 at 0.3 eV, the lowest energy that is looked at, so no onset is given.", "At 633 nm, depending on the polarisation, it reflects 61% across c and 63% along c, a contrast of 2 points.", "The absorption of a small sphere of it in water has no strong, clear peak between 0.5 and 5 eV, but rises to 82 μm² per μm³ by 5 eV. The sphere's plasmon needs ε₁ near −3.5 and a small ε₂.", "From 6.42 eV to 7.04 eV, ε₁ is negative for one polarisation and positive for another. But to count as hyperbolic it has to be larger in size than ε₂ in both, and no such range is 0.05 eV wide. Within that stretch it comes nearest at 6.62 eV, where ε is 0.14 + 3.8i across c and −0.13 + 3.8i along c."]}, "run_times": {"this_property": ["r²SCAN single point with independent-particle optics (18 atoms, 192 k-points, 96-point k-mesh for the optics, 272 bands, k·p interpolation between the k-points): 2.5 min on 4 vCPUs (AMD EPYC)."]}}